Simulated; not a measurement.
{"formula": "Ba4CoOs2O12", "space_group": "R-3m", "property": "Mössbauer parameters", "of": {"nucleus": "189Os"}, "method": {"name": "r²SCAN", "program": "dft", "known_error": "These runs use the DFT code's usual PAW data, as the ground state did."}, "notes": ["The parameters are for atoms at rest. Velocities are for the γ ray of 36.2 keV. They are calculated without the U, on the structure and in the magnetic order that r²SCAN+U gave. The coupling is eQVzz, for the ground level's tabulated quadrupole moment Q of +860 mb (Stone, IAEA, INDC(NDS)-0833, 2021).", "The hyperfine field rests on the calculated magnetic order, leaves out its orbital and dipolar parts, which can be as large, and isn't given as a value. It has hardly been tested at this nucleus, and may be several times off.", "The isomer shift is against a source of ¹⁸⁹Ir, from the density at the nucleus by a straight line that is fitted to the measured shifts of 5 sites. So few sites, none of them in an alloy, make the known error itself unsure, and three of them are complex ions, which we calculated in salts of our own choice. We haven't compared this nucleus's calculated couplings with measured ones.", "Spin–orbit coupling is left out, which can move the gradients at and beside Os. In our tests it moved some heavy elements' by next to nothing, and Bi's in Bi₂Se₃ by over half.", "The gradients are those of the magnetic state, whose order, uneven filling of the orbitals or slight distortion can give a site a gradient or an asymmetry that the structure's symmetry forbids.", "The gradient at Os depends on how its open d shell is filled, which spin–orbit coupling, left out here, can change. In our tests on four salts of Fe with nearly degenerate d orbitals, the splittings were mostly 1.6 to 3 times too large.", "The remaining notes are on the crystal's structure and ground state.", "The magnetic orders were compared without spin–orbit coupling, which is strong on Os, and can change which is lowest.", "r²SCAN+U can choose the wrong magnetic order, or give one to a crystal that really has none."], "caution": "The crystal's structure or ground state is in some doubt; see the notes after the results.", "values": {"sites": {"Os": {"isomer_shift_mm_per_s": -1.7, "quadrupole_coupling_mm_per_s": -5.51, "Vzz_1e21_V_per_m2": -7.74, "asymmetry": 0, "Vzz_axis": "along c", "contact_hyperfine_field_T": null}}}, "structure": {"cell": {"a": 5.706, "c": 27.676}, "sites": [["Ba", "6c", 0, 0, 0.1309], ["Ba", "6c", 0, 0, 0.2914], ["Co", "3a", 0, 0, 0], ["Os", "6c", 0, 0, 0.4189], ["O", "18h", 0.1566, 0.8434, 0.4548], ["O", "18h", 0.1582, 0.8418, 0.6229]], "relaxed_in": "r²SCAN+U (U = 2.3 eV on Co)", "starting_structure": "a calculated one from the Open Quantum Materials Database"}, "ground_state": {"method": "r²SCAN+U", "program": "dft", "energy_above_hull_meV_per_atom": 0, "magnetic_order": "ferrimagnetic", "kind_of_order_is_decided_in_this_method": false}, "notes_on_the_results": {"notes": ["At Os the calculation gives a contact hyperfine field of +56.6 T, counted as positive along the crystal's net spin moment.", "By Löwdin's projections in the DFT code, Os's d orbitals hold 5.52 electrons, and dxy + dx²−y² − (dxz + dyz)/2 − dz² is −0.10, with z along the axis of Vzz. These counts move charge from anions to cations, so they compare only between sites with like neighbours, and to about 0.03 electron. A positive imbalance makes Vzz more positive, but uneven p orbitals, which aren't counted, often outweigh it.", "The remaining notes are on the crystal's structure and ground state.", "The magnetic order is undecided, since the lowest states are too close to rank with confidence.", "The Co and Os ions lie on a symmetry axis and, by a rough count from the net moment, may have their d level partly filled. Uniform strains that split it led to no clearly lower state, but only parallel spins, which gained nothing by it, were started from a Jahn–Teller distortion that alternates from ion to ion. So r²SCAN+U could have missed a gap that needs such a distortion, or an order of the orbitals or charges.", "The electrons with a U may settle in several states, and this is the lowest that a search found in this cell.", "The crystal comes out as a metal with its U, which suits insulators: a U favours moments, and an order of charges or orbitals that would open a gap can be missed."]}, "run_times": {"this_property": ["r²SCAN single point with electric field gradients (19 atoms, 864 k-points, spin-polarised): 64 s on 16 vCPUs (Intel Xeon).", "r²SCAN single point with electric field gradients on a coarser k-mesh as a check (19 atoms, 392 k-points, spin-polarised): 2.2 min on 4 vCPUs (Intel Xeon).", "r²SCAN single point (19 atoms, 32 k-points, spin-polarised): 37 s on 4 vCPUs (Intel Xeon).", "r²SCAN single point, 2 runs (19 atoms, 392 k-points, spin-polarised): 55 to 73 s each on 16 vCPUs (Intel Xeon).", "Together these used 63 vCPU-minutes."]}}